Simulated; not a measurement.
{"formula": "Cs4NpF10", "space_group": "I4/m", "property": "relaxed structure and formation energy", "method": {"name": "r²SCAN+U (U = 1 eV on Np)", "program": "dft", "known_error": "On 18 oxides and halides of Np and Pu in our tests, each left out of the fit of its elements' energies, it missed measured formation enthalpies by 0.04 eV per atom on average, but, partly against estimated enthalpies, it put some halides 0.05 to 0.27 too low."}, "notes": ["A learned potential took the relaxation's first steps, and DFT finished it. No distortion of lower symmetry was looked for, except any that an order of spins or orbitals brings, so the crystal may be unstable against one.", "The values with spin–orbit coupling rest on a further run, with no atom moved and the spins started along c. All the others leave it out.", "The hull is built from a list of measured and predicted phases of these elements, in the same method. Most of those were relaxed by a learned potential and then loosely by DFT, which in a few left the potential's cell as it was.", "The energies of the metals with a U, and of O₂, F₂ and Cl₂, each have a shift that is fitted to measured formation enthalpies.", "In our tests on halides, partly against estimated enthalpies, the method favoured trivalent Np too much, by up to 0.25 eV per atom, which bears on the energy above the hull.", "A label such as F1 counts that element's sites, in the structure's order.", "The formation energy is relative to bcc Cs, Np's fitted energy and F₂'s fitted energy.", "Our list of phases has no other structure of this formula, so none was compared.", "The moments on neptunium are the spins alone, without the orbital moment, which opposes the spin and is usually as large or larger. The real moments on neptunium, and their order, may be quite different, or they may vanish.", "Neptunium has no stable isotope, so this crystal is radioactive.", "The formation energy isn't corrected for spin–orbit coupling.", "In our tests on NpO₂ and PuO₂, the gap in r²SCAN+U was 0.9 to 1.4 eV too narrow (against the measured gaps in McCleskey et al., J. Appl. Phys. 113, 013515, 2013).", "r²SCAN+U can choose the wrong magnetic order, or give one to a crystal that really has none."], "caution": "Some of these results are doubtful; see the notes after them.", "values": {"formation_energy_eV_per_atom": -3.072, "energy_above_hull_meV_per_atom": 0, "band_gap_eV": 0.42, "gap_is_direct": false, "least_direct_gap_eV": 0.43, "density_g_per_cm3": 4.52, "volume_Å3_per_atom": 23.5, "magnetic_order": "ferromagnetic", "kind_of_order_is_decided_in_this_method": false, "net_moment_μB_per_formula_unit": 1.0, "band_gap_with_spin_orbit_eV": 0.34, "dimensions_of_bonding": 3, "is_polar": false, "nearest_neighbours_Å": {"Np–F": 2.12, "Cs–F": 2.78}, "neighbours": {"Cs": "8 F (2 at 2.78 and 6 at 3.13 to 3.23 Å, the nearest two 75° apart)", "Np": "8 F at 2.12 Å [NpF₈ cube]", "F1": "4 Cs at 2.78 Å", "F2": "1 Np at 2.12 Å and 3 Cs (1 at 3.13, 1 at 3.18 and 1 at 3.23 Å)"}, "lowest_mixture_of_other_formulas": [{"formula": "Cs2NpF7", "space_group": "C2/c", "share_of_atoms": 0.667, "formation_energy_eV_per_atom": -3.413, "structure_is_by_analogy": true}, {"formula": "CsF2", "space_group": "I4/mmm", "share_of_atoms": 0.2, "formation_energy_eV_per_atom": -2.063, "structure_is_from": "Alexandria"}, {"formula": "CsF", "space_group": "Fm-3m", "share_of_atoms": 0.133, "formation_energy_eV_per_atom": -2.867, "structure_is_from": "the Materials Project"}], "energy_above_that_mixture_meV_per_atom": -1}, "structure": {"cell": {"a": 10.209, "c": 6.766}, "sites": [["Cs", "8h", 0.1952, 0.4068, 0], ["Np", "2a", 0, 0, 0], ["F", "4d", 0, 0.5, 0.25], ["F", "16i", 0.0824, 0.1484, 0.1811]], "relaxed_in": "r²SCAN+U (U = 1 eV on Np)", "before_relaxation": {"source": "a calculated one from the Alexandria database", "space_group": "I4/m", "cell": {"a": 10.427, "c": 6.751}, "sites": [["Cs", "8h", 0.1936, 0.4049, 0], ["Np", "2a", 0, 0, 0], ["F", "4d", 0, 0.5, 0.25], ["F", "16i", 0.0817, 0.1465, 0.1836]]}}, "notes_on_the_results": {"notes": ["The lowest orders that were compared lie within 1 meV per magnetic atom of each other, so in this method the crystal would order only below about 10 K, if at all, unless other pairs of spins couple more strongly.", "The relaxed crystal is itself among the listed phases, one from Alexandria.", "The magnetic order is undecided, since the lowest states are too close to rank with confidence.", "Occupations of the f shells' natural orbitals, out of 1 for each spin, with U = 1 eV on Np: Np, majority 0.99, 0.28, 0.26, 0.21 × 2, 0.14 × 2 and minority 0.25, 0.19 × 2, 0.18, 0.11 × 2, 0.08. These 5f orbitals are found without spin–orbit coupling, which would mix them, so the real states are combinations of them.", "The electrons with a U may settle in several states, and this is the lowest that a search found in this cell.", "The band gap is indirect, from the zone-boundary point k = (1, 0, 0) to a point near k = (0, 0, 0.27). Both edges of the gap belong to the majority spin. The least direct gap within one spin lies at Γ. Here k is in the reciprocal axes of the conventional cell.", "Spin–orbit coupling changes the gap by at most a third, and on average narrows the direct gaps by under a third of the least one, so the bands are taken not to be inverted by it."]}, "run_times": {"relaxation_and_ground_state": ["The learned potential PET-OMat, first guess at the structure, which DFT may not use (15 atoms): 10 s on 4 vCPUs (Intel Xeon).", "r²SCAN+U single point, 6 runs (15 atoms): from 24 s (3×3×3 k-mesh, spin-polarised, light settings) to 56 s (32 k-points, spin-polarised) on 4 vCPUs (Intel Xeon), summing to 3.2 min.", "r²SCAN+U single point, 8 runs (spin-polarised): from 16 s (15 atoms, 96 k-points, light settings) to 1.8 min (15 atoms, 32 k-points) on 16 vCPUs (Intel Xeon), summing to 6.2 min.", "r²SCAN+U search for the lowest filling of the orbitals, 2 runs (15 atoms, 3×3×3 k-mesh, spin-polarised, light settings): 21 to 92 s each on 4 vCPUs (Intel Xeon).", "r²SCAN+U relaxation (15 atoms, 48 k-points, spin-polarised, 5 steps): 85 s on 16 vCPUs (Intel Xeon).", "r²SCAN+U single point with band energies, 2 runs (15 atoms, 108 k-points, spin-polarised): 38 s (bands at 27 k-points) and 42 s (bands at 65 k-points) on 16 vCPUs (Intel Xeon).", "r²SCAN+U single point with band energies (15 atoms, 32 k-points, bands at 13 k-points, spin-polarised): 54 s on 4 vCPUs (Intel Xeon).", "r²SCAN+U+SOC single point with band energies, 2 runs (15 atoms, 32 k-points): 1.8 min (bands at 13 k-points) and 5.9 min (with a search for the band edges over many further k-points) on 16 vCPUs (Intel Xeon).", "Together these used 4.8 vCPU-hours."]}}